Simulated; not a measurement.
{"material": "amorphous SiO₂/largely crystalline HfO₂ with an oxide layer of 50% Al and 50% Eu", "family": "dipole layers between amorphous silica and largely crystalline hafnia", "design": {"dopant": "Eu", "codopant": "Al", "share": 50}, "added_cations_1e14_per_cm2": {"Al": 3.63, "Eu": 3.63}, "method": "Learned potentials made this structure. NEP89 quenched the two films, and PET-MAD relaxed them, and then, with every mass set to 25 u, melted the middle of the stack at 5000 K, held it at 3200 K for 4.5 ps, cooled it to 1400 K in 9 ps and then to 100 K, and relaxed it. r²SCAN in VASP at 420 eV (PAW, Γ point, dipole correction) then relaxed it for up to 12 steps, towards 0.12 eV/Å. Atoms tagged 0 stayed where the potentials put them, and those tagged 2 moved as one body. A threshold shift is the vacuum step of a blank, which is the same stack with a layer of HfO₂, less this stack's. The learned potential is poor for open 4f shells, so it melted Y in place of Eu, and only the DFT relaxation tells the two apart. There Eu is trivalent, with its 4f electrons held in the core, so their levels are left out of the gap. Our DFT code has no PAW file of Eu, Gd or Yb with 4f in the core, so VASP calculated these cells. The undoped ones are our DFT code's.", "check_against_measurements": "This method missed its check: for six elements, differences between mean shifts were 0.32 V off, where 0.25 was allowed and predicting no change gives 0.44. That supports a large change's direction, and not its size. The other quantities are unchecked. Measured with Al alone, in other stacks: +40 mV for each 10¹⁴/cm² (Suarez-Segovia et al., IEEE Electron Device Letters), and +0.12 V for 0.56 nm of its oxide (Zheng et al., IEEE Transactions on Electron Devices, 2022). No measured shift was compared for Eu.", "limits": "There is no silicon channel, gate metal or fixed charge, and the layer was put at the interface by hand. The potentials have no explicit long-range electrostatics. PET-MAD's energies favour large dipoles more than r²SCAN's do, so it probably exaggerates differences between layers. The slab's free faces can set its gap. The melt's height is fixed by an assumed volume for each oxide, which the added thickness mostly repeats.", "note": "This is one small glass. Its step scatters from glass to glass by 0.6 to 1.2 V, depending on the layer, so only the mean of many is a prediction. A state's shares are of its weight inside VASP's PAW spheres, and another division would give other shares.", "zero_of_the_shifts": "The blank only adds HfO₂ to HfO₂, which should shift nothing, yet its vacuum step lies 0.26 ± 0.05 V from that of the stack with no layer, for an unknown cause. So the zero of these shifts is unsure by about that much, and those from the blank were mostly more negative than the measured ones. This layer's mean shift is negative from the blank and positive from the stack with no layer, so the calculation doesn't show which way it moves a threshold.", "threshold_shift_of_all_cells_V": {"mean": -0.202, "standard_error": 0.072, "cells": 128, "mean_from_the_stack_with_no_layer": 0.062}, "r2SCAN": {"vacuum_step_hafnia_less_silica_eV": -1.213, "slab_gap_eV": 4.196, "highest_filled_state_shares": {"O": 0.9, "Si": 0.0, "Hf": 0.05, "Eu": 0.05, "Al": 0.0}, "lowest_empty_state_shares": {"O": 0.16, "Si": 0.0, "Hf": 0.83, "Eu": 0.01, "Al": 0.0}, "threshold_shift_V": -0.564, "largest_force_left_eV_per_angstrom": 0.099, "dopants": {"Al": {"effective_coordination_number": 4.39, "oxygen_bond_angstrom": 1.792, "share_of_its_oxygens_on_Si": 0.65, "share_of_its_oxygens_on_Hf": 0.47}, "Eu": {"effective_coordination_number": 5.47, "oxygen_bond_angstrom": 2.331, "share_of_its_oxygens_on_Si": 0.5, "share_of_its_oxygens_on_Hf": 0.71}}, "Si_O_Si_bridges": 40, "oxygens_on_one_Si": 17, "O_O_bonds": 0}, "structure_from_the_learned_potentials": {"cell_angstrom": [10.5, 10.5, 29.0], "elements": "O O Si O Si Si Si O O O O Si O O O O O O O Si O Si O Si O Si Si O O Si O Si O O O O O Si O O Si O Si Si O O Si O O O O Si Si O O O Si O Si O O O O O O O O Si O Si Si O O O O O Hf O O Hf Hf Hf O O Hf O O O O O Hf O O Hf Hf Hf Hf O O O O O Hf O Hf O O O Hf O O O O O O O Hf Hf Hf Hf Hf O Hf Hf O O O O O O Hf O O Hf O O O Hf O O Hf O O O O O O O Eu O O Al O Eu Eu Al Al O O Eu O O Al O", "tags": "10101110010010010110101010010010010000111011101000000100111001110110001011212111111121122221121212111121122121122222111111212111111121111221111111111111111111111111", "positions_angstrom": [[3.741, 1.407, 9.924], [4.858, 1.587, 7.51], [5.066, 7.073, 9.426], [4.294, 5.002, 6.589], [10.207, 1.255, 10.683], [2.793, 0.86, 11.198], [8.241, 7.899, 15.456], [9.667, 4.363, 5.993], [8.791, 8.791, 8.136], [1.296, 0.801, 10.613], [9.619, 6.216, 7.656], [8.195, 3.984, 6.614], [4.659, 6.08, 10.62], [8.882, 0.385, 5.042], [7.023, 5.058, 6.258], [9.863, 2.752, 10.16], [2.601, 3.229, 5.777], [3.106, 1.937, 12.334], [7.142, 2.899, 10.416], [2.325, 1.642, 5.878], [9.113, 3.536, 13.207], [7.65, 1.052, 5.888], [10.1, 7.885, 15.51], [9.894, 7.629, 8.393], [5.84, 0.492, 11.947], [5.708, 5.776, 6.845], [1.197, 8.036, 6.117], [9.985, 6.019, 12.192], [0.794, 8.129, 7.714], [0.125, 5.529, 6.563], [3.492, 9.904, 11.651], [8.999, 10.402, 8.142], [2.305, 1.253, 7.481], [7.89, 1.134, 13.798], [0.942, 1.291, 5.135], [7.701, 0.554, 7.44], [5.988, 5.991, 8.433], [3.509, 1.893, 8.388], [5.794, 2.614, 13.346], [7.746, 7.271, 11.34], [4.394, 5.986, 12.268], [0.524, 9.231, 5.264], [5.17, 9.489, 11.547], [9.289, 1.931, 13.566], [1.178, 3.948, 12.878], [8.339, 3.732, 8.211], [10.296, 4.648, 13.142], [3.242, 3.494, 8.397], [4.696, 9.592, 6.954], [5.389, 7.23, 6.184], [7.774, 2.646, 5.835], [4.857, 0.524, 6.252], [4.173, 8.086, 6.861], [8.651, 5.048, 10.299], [3.883, 7.493, 8.355], [3.593, 0.827, 5.269], [8.456, 3.545, 9.799], [9.71, 1.444, 17.339], [9.028, 6.455, 10.903], [1.544, 5.079, 7.223], [6.196, 0.616, 5.354], [6.827, 4.263, 17.814], [5.831, 5.97, 12.999], [10.008, 7.34, 9.965], [0.556, 6.672, 5.496], [9.338, 0.299, 9.686], [2.433, 7.67, 15.281], [10.387, 0.167, 5.622], [2.803, 8.039, 6.001], [2.924, 4.26, 6.992], [6.283, 1.116, 13.545], [10.269, 0.291, 7.232], [5.162, 2.685, 20.306], [8.497, 1.037, 21.2], [6.082, 4.43, 22.135], [6.732, 0.891, 17.675], [1.807, 6.177, 23.111], [4.988, 6.175, 20.635], [1.112, 4.304, 16.015], [1.228, 6.047, 19.52], [2.969, 4.266, 16.822], [3.1, 7.892, 17.109], [8.35, 7.621, 13.807], [8.444, 7.851, 21.151], [9.492, 0.928, 22.889], [7.79, 2.623, 19.499], [9.795, 6.287, 18.532], [6.08, 0.93, 22.142], [8.278, 2.678, 23.236], [3.136, 7.928, 23.073], [6.97, 6.182, 21.516], [8.336, 6.488, 16.349], [4.147, 5.985, 16.878], [1.807, 9.674, 23.115], [4.048, 7.945, 21.149], [6.97, 2.679, 21.517], [1.666, 2.524, 19.37], [8.276, 6.172, 23.232], [7.448, 6.17, 19.46], [0.686, 8.446, 13.028], [1.758, 9.467, 17.439], [0.28, 4.151, 19.576], [9.494, 4.428, 22.876], [3.076, 7.964, 19.268], [5.959, 2.584, 18.324], [3.132, 0.926, 23.062], [0.055, 2.67, 22.173], [6.959, 8.292, 17.979], [6.97, 9.68, 21.52], [8.455, 4.475, 21.128], [0.519, 7.898, 19.995], [8.276, 9.674, 23.242], [0.054, 6.176, 22.176], [0.054, 9.674, 22.184], [6.08, 7.93, 22.143], [0.767, 4.423, 23.949], [4.005, 4.468, 21.155], [4.009, 0.848, 21.174], [6.368, 9.705, 16.553], [8.663, 4.525, 18.981], [10.375, 5.864, 16.491], [10.262, 5.646, 14.43], [9.492, 7.928, 22.885], [8.657, 8.007, 19.122], [3.134, 4.43, 23.061], [2.564, 9.667, 21.253], [1.692, 2.372, 17.355], [2.901, 4.344, 19.155], [10.238, 1.841, 14.894], [2.134, 10.406, 14.72], [2.48, 8.676, 13.628], [5.037, 9.667, 20.647], [0.767, 0.928, 23.958], [8.942, 0.807, 19.075], [5.682, 8.655, 12.791], [6.522, 7.89, 15.482], [2.517, 6.072, 21.209], [1.806, 2.675, 23.109], [0.766, 7.922, 23.956], [7.742, 9.792, 19.716], [1.406, 9.596, 19.399], [0.384, 0.941, 19.779], [2.985, 0.903, 19.422], [2.678, 2.716, 21.257], [9.898, 1.164, 12.264], [9.836, 9.502, 18.33], [1.645, 6.277, 17.565], [4.343, 2.77, 17.246], [6.298, 6.337, 17.226], [3.348, 7.11, 12.687], [3.848, 4.448, 12.365], [6.854, 7.362, 12.851], [3.196, 3.169, 14.991], [0.02, 10.127, 16.117], [5.275, 2.921, 11.375], [0.054, 2.803, 16.476], [10.119, 7.299, 13.71], [4.401, 9.419, 16.8], [5.384, 8.59, 10.16], [3.514, 1.059, 15.855], [8.333, 9.525, 15.847], [5.563, 0.407, 14.835], [2.767, 3.412, 13.309], [9.446, 4.1, 17.114]]}, "structure_after_r2SCAN": {"cell_angstrom": [10.5, 10.5, 29.0], "elements": "O O Si O Si Si Si O O O O Si O O O O O O O Si O Si O Si O Si Si O O Si O Si O O O O O Si O O Si O Si Si O O Si O O O O Si Si O O O Si O Si O O O O O O O O Si O Si Si O O O O O Hf O O Hf Hf Hf O O Hf O O O O O Hf O O Hf Hf Hf Hf O O O O O Hf O Hf O O O Hf O O O O O O O Hf Hf Hf Hf Hf O Hf Hf O O O O O O Hf O O Hf O O O Hf O O Hf O O O O O O O Eu O O Al O Eu Eu Al Al O O Eu O O Al O", "tags": "10101110010010010110101010010010010000111011101000000100111001110110001011212111111121122221121212111121122121122222111111212111111121111221111111111111111111111111", "positions_angstrom": [[3.702, 1.355, 9.908], [4.858, 1.587, 7.51], [5.027, 7.005, 9.423], [4.294, 5.002, 6.589], [10.176, 1.213, 10.678], [2.75, 0.759, 11.16], [8.031, 7.584, 15.415], [9.667, 4.363, 5.993], [8.791, 8.791, 8.136], [1.252, 0.743, 10.581], [9.619, 6.216, 7.656], [8.195, 3.984, 6.614], [4.51, 5.967, 10.537], [8.882, 0.385, 5.042], [7.023, 5.058, 6.258], [9.856, 2.727, 10.179], [2.601, 3.229, 5.777], [3.043, 1.786, 12.334], [7.15, 2.767, 10.394], [2.325, 1.642, 5.878], [8.981, 3.373, 13.136], [7.65, 1.052, 5.888], [9.884, 7.582, 15.54], [9.894, 7.629, 8.393], [5.735, 0.36, 11.972], [5.708, 5.776, 6.845], [1.197, 8.036, 6.117], [9.902, 5.871, 12.169], [0.794, 8.129, 7.714], [0.125, 5.529, 6.563], [3.407, 9.78, 11.577], [8.999, 10.402, 8.142], [2.305, 1.253, 7.481], [7.762, 0.969, 13.752], [0.942, 1.291, 5.135], [7.701, 0.554, 7.44], [5.988, 5.991, 8.433], [3.509, 1.893, 8.388], [5.674, 2.469, 13.407], [7.68, 7.207, 11.304], [4.24, 5.852, 12.178], [0.524, 9.231, 5.264], [5.08, 9.366, 11.555], [9.152, 1.772, 13.516], [1.061, 3.734, 12.816], [8.339, 3.732, 8.211], [10.191, 4.461, 13.072], [3.242, 3.494, 8.397], [4.696, 9.592, 6.954], [5.389, 7.23, 6.184], [7.774, 2.646, 5.835], [4.857, 0.524, 6.252], [4.173, 8.086, 6.861], [8.553, 4.995, 10.288], [3.883, 7.493, 8.355], [3.593, 0.827, 5.269], [8.434, 3.486, 9.791], [9.469, 1.164, 17.296], [8.97, 6.392, 10.881], [1.544, 5.079, 7.223], [6.196, 0.616, 5.354], [6.625, 3.935, 17.772], [5.712, 5.798, 12.842], [9.969, 7.287, 9.964], [0.556, 6.672, 5.496], [9.301, 0.282, 9.68], [2.188, 7.451, 15.19], [10.387, 0.167, 5.622], [2.803, 8.039, 6.001], [2.924, 4.26, 6.992], [6.143, 0.956, 13.568], [10.269, 0.291, 7.232], [4.93, 2.361, 20.214], [8.244, 0.699, 21.11], [5.83, 4.104, 22.031], [6.503, 0.557, 17.616], [1.555, 5.85, 23.008], [4.737, 5.851, 20.547], [0.897, 4.02, 16.049], [0.987, 5.746, 19.452], [2.771, 3.978, 16.756], [2.837, 7.596, 17.033], [8.205, 7.333, 13.777], [8.193, 7.524, 21.067], [9.24, 0.602, 22.786], [7.566, 2.29, 19.433], [9.552, 5.958, 18.498], [5.828, 0.603, 22.038], [8.026, 2.351, 23.132], [2.885, 7.602, 22.969], [6.718, 5.856, 21.413], [8.116, 6.131, 16.243], [3.859, 5.718, 16.804], [1.555, 9.347, 23.011], [3.797, 7.621, 21.062], [6.718, 2.353, 21.413], [1.442, 2.221, 19.303], [8.024, 5.846, 23.128], [7.202, 5.87, 19.379], [0.471, 8.291, 13.044], [1.599, 9.264, 17.363], [0.053, 3.821, 19.493], [9.242, 4.102, 22.773], [2.834, 7.662, 19.187], [5.773, 2.258, 18.259], [2.881, 0.6, 22.959], [-0.196, 2.344, 22.069], [6.851, 7.996, 17.842], [6.718, 9.354, 21.416], [8.198, 4.154, 21.036], [0.291, 7.597, 19.919], [8.024, 9.348, 23.139], [-0.197, 5.849, 22.072], [-0.198, 9.348, 22.081], [5.828, 7.604, 22.04], [0.515, 4.097, 23.846], [3.754, 4.151, 21.066], [3.768, 0.519, 21.088], [6.177, 9.412, 16.438], [8.423, 4.214, 18.907], [10.141, 5.566, 16.452], [10.19, 5.412, 14.392], [9.24, 7.602, 22.781], [8.456, 7.697, 19.051], [2.883, 4.104, 22.958], [2.319, 9.353, 21.162], [1.476, 2.025, 17.289], [2.642, 4.055, 19.088], [10.072, 1.65, 14.854], [1.967, 10.197, 14.62], [2.281, 8.492, 13.572], [4.787, 9.339, 20.564], [0.515, 0.602, 23.855], [8.718, 0.478, 19.009], [5.566, 8.501, 12.789], [6.316, 7.591, 15.384], [2.279, 5.761, 21.126], [1.554, 2.349, 23.006], [0.514, 7.596, 23.853], [7.514, 9.459, 19.636], [1.18, 9.303, 19.322], [0.162, 0.651, 19.702], [2.765, 0.586, 19.325], [2.442, 2.388, 21.167], [9.819, 1.026, 12.236], [9.643, 9.204, 18.283], [1.368, 6.078, 17.512], [4.133, 2.523, 17.263], [6.056, 6.015, 17.162], [3.216, 6.994, 12.6], [3.68, 4.331, 12.349], [6.733, 7.2, 12.786], [3.037, 2.958, 14.98], [-0.187, 9.874, 16.008], [5.249, 2.868, 11.386], [-0.163, 2.525, 16.453], [9.976, 7.073, 13.723], [4.232, 9.039, 16.732], [5.364, 8.486, 10.177], [3.26, 0.709, 16.02], [8.111, 9.237, 15.74], [5.432, 0.192, 14.833], [2.652, 3.232, 13.293], [9.208, 3.801, 17.06]]}, "run_times": ["melt and quench of 2 cells with the learned potential PET-MAD, 64 runs (164 atoms): 2,429 to 6,359 s each on 4 vCPUs (AMD EPYC, Intel Xeon).", "r²SCAN relaxation in VASP, 128 runs (164 atoms): 1,006 to 4,947 s each on 16 vCPUs (AMD EPYC, Intel Xeon).", "HSE06 single point in VASP, 4 runs (164 atoms): 1,212 to 1,855 s each on 16 vCPUs (AMD EPYC)."]}